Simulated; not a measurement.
{"formula": "C12H14MgN4O10", "space_group": "P-1", "property": "effective masses", "method": {"name": "r²SCAN+rVV10 without spin–orbit coupling or phonons, as the bare bands' conductivity masses, averaged over each edge's carriers at 300 K", "program": "The DFT code and BoltzTraP2 26.3.1"}, "notes": ["A carrier's mass is the harmonic mean over directions.", "The distance to the next band is the least at one k-point, among the states within 0.1 eV of the edge.", "Values are capped at 50 mₑ. A heavier mass is only rough, and the interpolation's noise can make it far too light.", "Coordinates of k are in the reciprocal axes of the conventional cell.", "The remaining notes are on the crystal's structure and ground state.", "In a crystal of molecules, the gap in r²SCAN+rVV10 was typically 35 to 45% narrower than by G₀W₀ in our tests."], "caution": "Some of these results are doubtful; see the notes after them.", "values": {"electron_mass_mₑ": 4.5, "electron_masses_by_direction_mₑ": {"at 15° from [110]": 1.8, "at 18° from [1−10]": 9.6, "normal to the ab plane": "over 50"}, "electron_density_of_states_mass_mₑ": 5.8, "effective_density_of_conduction_states_at_300_K_per_cm3": 3.5e+20, "conduction_bottom_at": "Γ", "distance_to_the_next_conduction_band_eV": 0.18, "hole_mass_mₑ": 14, "hole_masses_by_direction_mₑ": {"at 18° from b": 8.3, "at 17° from a": 15, "at 11° from the normal to the ab plane": 40}, "hole_density_of_states_mass_mₑ": 15, "effective_density_of_valence_states_at_300_K_per_cm3": 1.5e+21, "valence_top_at": "near k = (0.34, −0.04, 0.17)", "distance_to_the_next_valence_band_eV": 0.01}, "structure": {"cell": {"a": 4.819, "b": 8.826, "c": 9.276, "alpha": 105.82, "beta": 99.23, "gamma": 93.32}, "sites": [["Mg", "1a", 0, 0, 0], ["C", "2i", 0.0153, 0.6826, 0.3818], ["C", "2i", 0.0254, 0.5942, 0.2233], ["C", "2i", 0.0902, 0.8699, 0.6041], ["C", "2i", 0.1266, 0.239, 0.3949], ["C", "2i", 0.2369, 0.0189, 0.7149], ["C", "2i", 0.3178, 0.2596, 0.288], ["O", "2i", 0.1519, 0.0695, 0.8381], ["O", "2i", 0.2967, 0.1577, 0.1608], ["O", "2i", 0.27, 0.8214, 0.9961], ["O", "2i", 0.4372, 0.0876, 0.6774], ["O", "2i", 0.4949, 0.379, 0.3358], ["N", "2i", 0.1639, 0.3523, 0.5336], ["N", "2i", 0.172, 0.817, 0.4651], ["H", "2i", 0.0928, 0.5226, 0.8068], ["H", "2i", 0.0678, 0.3394, 0.853], ["H", "2i", 0.2435, 0.5813, 0.2084], ["H", "2i", 0.3311, 0.873, 0.4291], ["H", "2i", 0.3123, 0.4506, 0.5682], ["H", "2i", 0.3647, 0.8317, 0.0997], ["H", "2i", 0.4248, 0.8188, 0.9383]], "relaxed_in": "r²SCAN+rVV10", "starting_structure": "a measured one from the Crystallography Open Database"}, "ground_state": {"method": "r²SCAN+rVV10", "program": "dft", "energy_above_hull_meV_per_atom": 116, "magnetic_order": "none"}, "notes_on_the_results": {"notes": ["Electrons, whose edge lies at Γ: 1.82 mₑ at 15° from [110], 9.64 at 18° from [1−10] and 120 normal to the ab plane, with a harmonic mean of 4.53. Their density-of-states mass, with all bands and valleys, is 5.77 mₑ. At the edge's own wavevector, the next band lies 0.41 eV higher. Among the states within 0.1 eV of the edge, that vertical distance falls to about 0.18 eV.", "HSE06 puts the valence top at zone-boundary point k = (0.5, 0, −0.5), so the holes' masses may differ from these."], "on_the_method": {"known_error": "We have no test on crystals of molecules or on bands as narrow as its electrons' and holes', whose masses depend strongly on the functional, and whose real carriers often hop as small polarons."}}, "run_times": {"this_property": ["r²SCAN+rVV10 single point with band energies, 6 runs (41 atoms, 30 k-points): from 9 s (bands at 1 k-point) to 49 s (bands at 320 k-points) on 16 vCPUs (Intel Xeon), summing to 3.1 min.", "BoltzTraP2, band interpolation and Boltzmann transport (41 atoms, 8 bands, 605 irreducible k-points): 8 s on 4 vCPUs (Intel Xeon).", "Together these used 50 vCPU-minutes."]}}